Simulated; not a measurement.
{"formula": "CrVAsO6", "space_group": "P4_2nm", "property": "Bader charges", "method": {"name": "r²SCAN+U (U = 1 eV on Cr and 1 eV on V), with Bader's analysis of the density", "program": "our DFT code", "known_error": "In our tests on over 100 crystals, our DFT code's and VASP's mean charges of an element differed by 0.01 e in the median, and by about 0.3 e at most, in perchlorates, where our DFT code's match a calculation with all the electrons."}, "notes": ["A Bader charge is not an oxidation state: in a salt it's usually smaller, and in an alloy it also counts how the atoms share the space.", "Our own script averages the atoms' charges, and gives any maximum of the density on a bond between two like atoms of a non-metal or metalloid to those atoms.", "The remaining notes are on the crystal's structure and ground state.", "In our tests on oxides, the gap in r²SCAN with a U missed measured ones by 0.5 eV on average, and was about as often too wide as too narrow.", "r²SCAN+U can choose the wrong magnetic order, or give one to a crystal that really has none."], "structure": {"cell": {"a": 4.441, "c": 8.74}, "sites": [["Cr", "2a", 0, 0, 0], ["V", "2a", 0, 0, 0.3309], ["As", "2a", 0, 0, 0.6642], ["O", "4c", 0.1883, 0.1883, 0.503], ["O", "4c", 0.1944, 0.1944, 0.8217], ["O", "4c", 0.2077, 0.2077, 0.1662]], "relaxed_in": "r²SCAN+U (U = 1 eV on Cr and 1 eV on V)", "starting_structure": "a calculated one from the Alexandria database"}, "values": {"mean_charges_e": {"Cr": 1.94, "V": 2.25, "As": 2.9, "O": -1.18}, "mean_basin_volumes_Å3": {"Cr": 7.5, "V": 6.8, "As": 5.9, "O": 11.0}}, "ground_state": {"method": "r²SCAN+U", "program": "our DFT code", "energy_above_hull_meV_per_atom": 0, "magnetic_order": "antiferromagnetic"}, "run_times": {"this_property": ["Our DFT code, r²SCAN+U single point with Bader charges (18 atoms, 216 k-points, spin-polarised): 44 s on 16 vCPUs (AMD EPYC)."]}}